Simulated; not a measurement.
{"formula": "La2Ir", "space_group": "P-3m1", "property": "optical response and colour of a metal", "method": {"name": "r²SCAN+rVV10", "program": "dft", "known_error": "In our tests on 21 metals, its reflectance near 633 nm missed the measured one by 4 percentage points in the median, but by 19 to 28 in copper, TiN and AuAl₂, and in an earlier test by 38 in VN."}, "notes": ["The spectrum is that of independent particles, without local fields or spin–orbit coupling. The free electrons' damping isn't calculated, but taken as 0.1 eV. The transitions between bands are smeared by 0.1 eV, and their lifetimes, which would smooth peaks and dips, are left out.", "A reflectance is a flat surface's at normal incidence, and the colour is that of its mirror reflection in daylight. They and ε are means over polarisations. The film is free-standing and has that mean ε, and the sunlight is AM1.5G. The sphere is far smaller than the wavelength, and a value for a range is a mean over photon energy. The dip is the lowest clear local minimum from 390 to 750 nm, and its place is only rough.", "Local fields would change ε most for light polarised perpendicular to its layers. r²SCAN+rVV10 misplaces the f levels of La, so the transitions from or to them are unreliable.", "The lowest plasmon is taken as the first energy at which ε₁ rises through zero with an ε₂ under 2, or under 5 if that zero is sharp. The strongest peak of energy loss can lie far higher. Over 8 eV ε₁ often grazes zero, so the plasmon can be many eV wide, and another zero could have counted. Its energy hasn't been tested against measurement."], "values": {"unscreened_plasma_energy_of_free_electrons_eV": 3.69, "polarisation_of_plasmon_and_onset": "none, as they are those of the mean ε", "lowest_plasmon_eV": 10.65, "interband_onset_eV": null, "reflectance_percent": {"450 nm": 34, "550 nm": 37, "633 nm": 54, "650 nm": 57}, "permittivity_at_633_nm": {"ε1": -4.7, "ε2": 9.6}, "dip_in_reflectance": {"wavelength_nm": 500, "reflectance_percent": 33}, "interband_ε2": {"0.5 eV": 30, "0.75 eV": 29, "1 eV": 32, "1.25 eV": 32, "1.5 eV": 22, "2 eV": 8.9, "3 eV": 9.8, "5 eV": 6.9}, "plasmonic_quality_−ε1/ε2_at_633_nm": 0.49, "colour_CIELAB": {"L*": 69, "a*": 11, "b*": 7, "C*": 14}, "sunlight_absorbed_by_an_opaque_piece_percent": 47, "daylight_through_a_10_nm_film_percent": 47, "width_of_hyperbolic_range_eV": 0.0, "absorption_of_a_small_sphere_in_water_um2_per_um3": {"400 to 700 nm": 21, "700 to 1350 nm": 5.9}, "mean_interband_ε2_from_800_to_2500_nm": 29}, "structure": {"cell": {"a": 4.227, "c": 6.684}, "sites": [["La", "2d", "1/3", "2/3", 0.223], ["Ir", "1a", 0, 0, 0]], "relaxed_in": "r²SCAN+rVV10", "starting_structure": "a calculated one from the Alexandria database"}, "ground_state": {"method": "r²SCAN+rVV10", "program": "dft", "energy_above_hull_meV_per_atom": 53, "magnetic_order": "none"}, "notes_on_the_results": {"notes": ["The mean ε₁ first rises through zero at 0.75 eV, but with an ε₂ of 32 that is too damped to count as a plasmon. The lowest zero that is sharp, or has little loss, is the plasmon at 10.65 eV. By axis, the lowest plasmons are: 6.23 eV (a zero at 0.69 eV is too damped) across c and none under 8 eV (a zero at 0.82 eV is too damped) along c.", "Up to 8 eV, the mean ε₂ of the transitions between bands has local peaks of 35 at 1.1 eV, 14 at 3.6 eV and 4.7 at 6.8 eV. It is already over 1 at 0.3 eV, the lowest energy that is looked at, so no onset is given. A clear window, in which it stays under 1 just above the plasmon, is looked for only where the plasmon lies under 5 eV.", "At 633 nm, depending on the polarisation, it reflects 57% across c and 47% along c, a contrast of 10 points.", "Between 0.5 and 5 eV, a small sphere of it in water absorbs with its most prominent peak at 2.17 eV, where its cross-section for each volume is 26 μm² per μm³ and ε is −2.0 + 8.5i for the polarisation that absorbs most. By 5 eV that cross-section has risen further, to 77. The sphere's plasmon needs ε₁ near −3.5 and a small ε₂.", "From 3.64 eV to 3.89 eV, ε₁ is negative for one polarisation and positive for another, and that is the widest of several such stretches. But to count as hyperbolic it has to be larger in size than ε₂ in both, and no such range is 0.05 eV wide. Within that stretch it comes nearest at 3.82 eV, where ε is −1.2 + 14i across c and 1.2 + 15i along c.", "The remaining notes are on the crystal's structure and ground state.", "Another structure of this formula, one from Alexandria in space group Pnma, lies 26 meV per atom below the crystal."]}, "run_times": {"this_property": ["r²SCAN+rVV10 single point with independent-particle optics (3 atoms, 700 k-points, 78 bands, k·p interpolation between the k-points): 64 s on 4 vCPUs (Intel Xeon)."]}}